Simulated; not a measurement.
{"formula": "Ba2Pd4Ge3As", "space_group": "P-4m2", "property": "orbital make-up of the electronic states", "method": {"name": "r²SCAN, with Löwdin's projections of the states", "program": "our DFT code", "known_error": "In our tests on 61 crystals, our DFT code and VASP agreed within 0.05 eV on a centre and 1 point on a share nine times in ten, but another choice of orbitals often changes a share by 10 to 60% of itself, and typically moves a centre by 0.1 eV, or by 0.3 for an early metal's d and 0.7 for a metal's p."}, "notes": ["Our DFT code projects the states on free atoms' orbitals, made orthogonal by Löwdin's method, and our own script averages over energy, so counts and shares are approximate.", "A shell's centre is the mean energy of the middle 80% of its filled states, over all its element's atoms, and its marks are the means around their 10% and 90% points. Its count includes its share of the bonds, so a formally empty shell has one too.", "Energies are from the Fermi level, and states are counted down to −12 eV, or −17 for Ba 5p, Ge 4s, Ge 4p, As 4s and As 4p. A shell may have gaps between its marks, so its centre is a mean and needn't be a level. Weight in a distant band can pull a mark far out, and the centre too.", "Densities of states are of both spins, and are converged to about 5%, except beside narrow peaks and in dips. Those at the Fermi level are averaged over about 0.1 eV, so beside a steep edge they take in its tail.", "The rest of the states lies in shells that aren't named, such as most elements' outer s, or in no orbital, as between the atoms. Most metals' empty p shells aren't projected on, so their neighbours' counts and shares take in part of that weight.", "The empty d shell of Ba is projected on for the shares, and not for the counts.", "The d shell of Ba is wide enough to take in part of the neighbours' states, so its weight at the Fermi level can be too high.", "These states are calculated without spin–orbit coupling, which would split Ba 5p."], "structure": {"cell": {"a": 4.568, "c": 10.153}, "sites": [["Ba", "2g", 0, 0.5, 0.256], ["Pd", "1a", 0, 0, 0], ["Pd", "1b", 0.5, 0.5, 0], ["Pd", "2g", 0, 0.5, 0.6214], ["Ge", "1c", 0.5, 0.5, 0.5], ["Ge", "2g", 0, 0.5, 0.8865], ["As", "1d", 0, 0, 0.5]], "relaxed_in": "r²SCAN", "starting_structure": "a calculated one from the Alexandria database"}, "values": {"filled_shells": {"Ba 5p": {"electrons_per_atom": 6.0, "centre_eV": -13.28, "lower_mark_eV": -13.6, "upper_mark_eV": -11.7}, "Pd 4d": {"electrons_per_atom": 9.3, "centre_eV": -3.32, "lower_mark_eV": -4.6, "upper_mark_eV": -1.8}, "Ge 4s": {"electrons_per_atom": 1.6, "centre_eV": -8.48, "lower_mark_eV": -9.6, "upper_mark_eV": -2.6}, "Ge 4p": {"electrons_per_atom": 3.0, "centre_eV": -2.84, "lower_mark_eV": -5.6, "upper_mark_eV": -0.4}, "As 4s": {"electrons_per_atom": 1.7, "centre_eV": -10.94, "lower_mark_eV": -12.7, "upper_mark_eV": -5.0}, "As 4p": {"electrons_per_atom": 3.8, "centre_eV": -3.17, "lower_mark_eV": -5.9, "upper_mark_eV": -0.6}}, "states_at_the_fermi_level_per_eV_per_atom": 0.48, "mean_states_per_eV_per_atom_in_ranges_from_the_fermi_level": {"−1.5 to 0 eV": 0.56, "−0.3 to 0 eV": 0.48, "0 to 0.3 eV": 0.46, "0 to 1.5 eV": 0.42}, "shares_at_the_fermi_level_percent": {"Ge 4p": 42, "Pd 4d": 23, "Ba 5d": 19, "As 4p": 6, "Ge 4s": 3, "the rest": 6}, "states_at_the_fermi_level_per_eV_per_atom_of_its_element": {"Ba 5d": 0.46, "Pd 4d": 0.28, "Ge 4s": 0.041, "Ge 4p": 0.68, "As 4s": 0.019, "As 4p": 0.3}}, "ground_state": {"method": "r²SCAN", "program": "our DFT code", "energy_above_hull_meV_per_atom": 65, "magnetic_order": "none"}, "notes_on_the_results": {"notes": ["Within 1.5 eV of the Fermi level the density of states, per eV and atom and averaged over about 0.1 eV, is highest (0.71) at −0.90 eV. Within 1.5 eV of the Fermi level it is lowest (0.28) at +1.30 eV."]}, "run_times": {"this_property": ["Our DFT code, r²SCAN single point with density of states, 2 runs (10 atoms, 256 k-points, 1,575-point k-mesh for the density of states): 40 to 44 s each on 16 vCPUs (AMD EPYC).", "Of these, the runs added for the analysis of the shells (methods run: r²SCAN) used 12 vCPU-minutes.", "Of these, the runs added for the analysis of the Fermi level (methods run: r²SCAN) used 11 vCPU-minutes.", "A calculation may also rest on runs that weren't added for it."]}}